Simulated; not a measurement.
{"material": "amorphous Ta₀.₈Ca₀.₂O₂.₂ on GaN", "family": "amorphous insulators on GaN and silicon carbide", "design": {"channel": "GaN", "host": "Ta", "guest": "Ca", "share": 0.2, "nitrogen": 0}, "what": "one cell of amorphous Ta₀.₈Ca₀.₂O₂.₂", "formula": "Ca6Ta24O66", "method": "Quenched from the melt with the learned potential PET-MAD, which also gave the vibrations, and relaxed with its cell in r²SCAN (our DFT code). The gap with vibrations is from one snapshot, so its difference from the gap at rest is noisy. A gap is at Γ. It passes over one filled level for every 20 anions, and up to as many empty ones that are spread over fewer than ten atoms. The optical permittivity is from r²SCAN in VASP.", "check_against_measurements": {"summary": "Barriers for holes were compared with 18 photoemission values from three groups, mostly of simple oxides on GaN. A change of insulator within one group's values was 0.63 eV off, against 1.03 eV for predicting no change, but among the metal oxides alone it was hardly better than predicting no change. Barriers for electrons failed the same check (1.6 eV off, no better than no change), and oxynitrides, the interface's own dipole and the other properties are unchecked.", "properties": {"barrier for holes": {"bar": "missed, with an error in a change of 0.63 eV, where 0.5 was allowed and predicting no change gives 1.03", "least_change_taken_as_resolved": "0.65 eV"}}, "failed": {"barrier for electrons": "an error in a change of 1.63 eV, against a bar of 0.50 and 1.60 for predicting no change"}}, "known_limit": "Against 12 measured cases on GaN and SiC, ten of this method's conduction edges were within about 0.8 eV, as often high as low. MgO's was about 3 eV too low, and that of an oxide of Al and Ti 1.5 eV too high. So a change in the barrier for electrons between insulators was no better than predicting none.", "caveats": ["By our own rule, a cell is partly crystallised if its cations' strongest Bragg peak is over half a perfect crystal's. Glassy ones have 0.15 to 0.4 of it, and some lie between.", "The hybrid's gaps of these glasses can miss those of real films by about 2 eV either way. Silica's is 9.9 eV against a measured 8.9 (Afanas'ev and Stesmans, 2000), and MgO's barriers on GaN are 2.3 eV for holes and 0.1 for electrons, against a measured 1.2 and 2.8 (Supardan and colleagues, 2019)."], "quench_ps": 14.1, "partly_crystallised": false, "density_g_cm3": 6.646, "optical_permittivity_zz": 4.002, "gap_ev": {"r2scan": 4.133, "hse06": 5.194, "dielectric_dependent_pbe0": 5.962, "dielectric_dependent_pbe0_with_vibrations": 5.494}, "cations": {"Ca": {"anions_around": 6.5, "median_bond_angstrom": 2.44}, "Ta": {"anions_around": 5.75, "median_bond_angstrom": 1.968}}, "largest_force_left_ev_angstrom": 0.04, "structure_from_learned_potential": {"lattice_angstrom": [[11.182, 0.0, 0.0], [0.0, 11.182, 0.0], [0.0, 0.0, 11.182]], "sites_fractional": [["Ta", 0.4846, 0.4139, 0.6784], ["O", 0.0821, 0.054, 0.9348], ["Ta", 0.88, 0.3573, 0.6101], ["O", 0.8178, 0.4244, 0.1678], ["O", 0.7784, 0.34, 0.4653], ["O", 0.2608, 0.9174, 0.2428], ["Ta", 0.2718, 0.7583, 0.1992], ["Ca", 0.4, 0.9167, 0.6435], ["Ta", 0.0857, 0.9655, 0.7853], ["Ta", 0.7906, 0.2637, 0.0962], ["Ta", 0.2285, 0.5194, 0.5722], ["Ta", 0.179, 0.222, 0.6545], ["Ta", 0.8353, 0.6946, 0.5798], ["O", 0.6432, 0.0527, 0.5762], ["O", 0.8096, 0.8624, 0.6169], ["O", 0.876, 0.5651, 0.9718], ["O", 0.7843, 0.2209, 0.6576], ["O", 0.0693, 0.8586, 0.6408], ["Ca", 0.7715, 0.5112, 0.3475], ["O", 0.9529, 0.8736, 0.8735], ["O", 0.8762, 0.4183, 0.7674], ["O", 0.3919, 0.1623, 0.084], ["O", 0.2981, 0.4866, 0.3962], ["O", 0.4052, 0.7418, 0.0663], ["O", 0.1896, 0.7665, 0.0531], ["O", 0.8685, 0.5216, 0.5569], ["Ta", 0.5506, 0.7225, 0.407], ["O", 0.3173, 0.5922, 0.8763], ["O", 0.1019, 0.3943, 0.1999], ["Ta", 0.7976, 0.0286, 0.6612], ["O", 0.6249, 0.2501, 0.124], ["O", 0.4042, 0.5387, 0.6073], ["O", 0.8485, 0.1036, 0.4636], ["O", 0.5452, 0.2909, 0.579], ["O", 0.9659, 0.0586, 0.7051], ["Ta", 0.5691, 0.6752, 0.071], ["O", 0.1519, 0.5188, 0.7213], ["O", 0.8222, 0.9406, 0.2852], ["O", 0.2762, 0.3645, 0.0214], ["O", 0.2184, 0.0646, 0.7274], ["Ta", 0.9293, 0.9932, 0.0085], ["O", 0.3767, 0.102, 0.3275], ["O", 0.8277, 0.6595, 0.7511], ["O", 0.1802, 0.8189, 0.8275], ["Ca", 0.7382, 0.8165, 0.8747], ["O", 0.6286, 0.4787, 0.7334], ["O", 0.672, 0.6971, 0.2038], ["Ca", 0.1568, 0.2065, 0.0914], ["O", 0.4996, 0.5229, 0.1161], ["O", 0.2181, 0.142, 0.5101], ["Ta", 0.9718, 0.4704, 0.0902], ["O", 0.6059, 0.1872, 0.3541], ["O", 0.7134, 0.3733, 0.9511], ["O", 0.0553, 0.9492, 0.398], ["O", 0.4198, 0.7005, 0.2919], ["O", 0.0001, 0.0102, 0.1535], ["O", 0.6024, 0.8652, 0.3413], ["Ta", 0.4213, 0.4941, 0.2747], ["O", 0.2696, 0.5656, 0.1913], ["O", 0.1647, 0.2915, 0.8154], ["O", 0.5559, 0.5361, 0.3696], ["O", 0.9849, 0.5805, 0.229], ["Ta", 0.3118, 0.7529, 0.9132], ["O", 0.8554, 0.1893, 0.2335], ["Ta", 0.1348, 0.5271, 0.3004], ["Ta", 0.6897, 0.888, 0.1897], ["O", 0.221, 0.6852, 0.5561], ["O", 0.7106, 0.6753, 0.4703], ["Ca", 0.4814, 0.3434, 0.0108], ["O", 0.6062, 0.8388, 0.0378], ["O", 0.4389, 0.3334, 0.2476], ["Ta", 0.6721, 0.2025, 0.499], ["O", 0.8243, 0.123, 0.9988], ["Ta", 0.2275, 0.4354, 0.8849], ["Ta", 0.119, 0.8103, 0.4916], ["O", 0.0936, 0.4899, 0.4627], ["O", 0.9599, 0.3113, 0.0339], ["Ta", 0.4919, 0.1574, 0.2128], ["O", 0.6434, 0.627, 0.9288], ["O", 0.4847, 0.7729, 0.5424], ["O", 0.0967, 0.5134, 0.9665], ["O", 0.2623, 0.9123, 0.4861], ["O", 0.9674, 0.7211, 0.4822], ["O", 0.1587, 0.7121, 0.3255], ["Ta", 0.7576, 0.5016, 0.8591], ["O", 0.4238, 0.832, 0.8253], ["O", 0.0314, 0.2864, 0.5969], ["O", 0.82, 0.874, 0.0642], ["Ta", 0.2246, 0.0438, 0.3704], ["Ta", 0.9343, 0.061, 0.3227], ["Ca", 0.022, 0.6679, 0.8461], ["O", 0.7323, 0.001, 0.8035], ["O", 0.1065, 0.1418, 0.2959], ["O", 0.4078, 0.3767, 0.8212], ["O", 0.5969, 0.0247, 0.1742], ["O", 0.2894, 0.343, 0.616]]}, "structure_after_r2scan": {"lattice_angstrom": [[11.036, 0.324, 0.173], [0.324, 11.242, -0.127], [0.173, -0.127, 11.369]], "sites_fractional": [["Ta", 0.4937, 0.4206, 0.6811], ["O", 0.0816, 0.0582, 0.9353], ["Ta", 0.8763, 0.3585, 0.6142], ["O", 0.8186, 0.427, 0.1699], ["O", 0.7858, 0.3438, 0.4664], ["O", 0.2638, 0.9075, 0.2306], ["Ta", 0.2667, 0.749, 0.187], ["Ca", 0.3457, 0.8704, 0.6507], ["Ta", 0.0893, 0.9768, 0.7861], ["Ta", 0.794, 0.2687, 0.0941], ["Ta", 0.2262, 0.5223, 0.5729], ["Ta", 0.1847, 0.2241, 0.6426], ["Ta", 0.8263, 0.6972, 0.5938], ["O", 0.6517, 0.0659, 0.5796], ["O", 0.7992, 0.8678, 0.6364], ["O", 0.8748, 0.5614, 0.9783], ["O", 0.7857, 0.2263, 0.6585], ["O", 0.0881, 0.8821, 0.6327], ["Ca", 0.7837, 0.5158, 0.354], ["O", 0.9717, 0.8722, 0.8723], ["O", 0.879, 0.4227, 0.7695], ["O", 0.4028, 0.1664, 0.0846], ["O", 0.3012, 0.5019, 0.3977], ["O", 0.4001, 0.721, 0.0587], ["O", 0.1857, 0.7621, 0.0435], ["O", 0.8553, 0.5259, 0.5663], ["Ta", 0.5542, 0.7259, 0.401], ["O", 0.3137, 0.5861, 0.8658], ["O", 0.1103, 0.3958, 0.2013], ["Ta", 0.7846, 0.033, 0.6823], ["O", 0.628, 0.2565, 0.1265], ["O", 0.3994, 0.5392, 0.6133], ["O", 0.8506, 0.1103, 0.447], ["O", 0.559, 0.3049, 0.5764], ["O", 0.9534, 0.0606, 0.7209], ["Ta", 0.5692, 0.6681, 0.0991], ["O", 0.1451, 0.5269, 0.7197], ["O", 0.8267, 0.9313, 0.2844], ["O", 0.2782, 0.3578, 0.0086], ["O", 0.2202, 0.0695, 0.7198], ["Ta", 0.9246, 0.985, 0.0036], ["O", 0.3784, 0.0934, 0.3156], ["O", 0.8134, 0.6645, 0.7624], ["O", 0.2084, 0.8343, 0.8149], ["Ca", 0.6614, 0.8301, 0.8802], ["O", 0.6289, 0.4871, 0.7455], ["O", 0.685, 0.6937, 0.217], ["Ca", 0.1654, 0.2057, 0.0858], ["O", 0.5108, 0.5097, 0.1213], ["O", 0.2138, 0.1366, 0.4986], ["Ta", 0.975, 0.4697, 0.0949], ["O", 0.6059, 0.1883, 0.3572], ["O", 0.7181, 0.3762, 0.9537], ["O", 0.0539, 0.9457, 0.3911], ["O", 0.4345, 0.6978, 0.27], ["O", 0.9972, 0.9874, 0.1445], ["O", 0.5891, 0.8734, 0.3406], ["Ta", 0.4298, 0.4959, 0.279], ["O", 0.2751, 0.5606, 0.1927], ["O", 0.1636, 0.297, 0.8029], ["O", 0.5632, 0.5393, 0.3708], ["O", 0.9809, 0.5794, 0.2356], ["Ta", 0.3197, 0.7436, 0.9087], ["O", 0.8571, 0.1861, 0.224], ["Ta", 0.1365, 0.5278, 0.3032], ["Ta", 0.691, 0.888, 0.197], ["O", 0.2208, 0.6891, 0.5553], ["O", 0.7125, 0.6907, 0.4725], ["Ca", 0.4876, 0.3369, 0.0016], ["O", 0.581, 0.8346, 0.0703], ["O", 0.4367, 0.3333, 0.259], ["Ta", 0.6884, 0.2026, 0.4894], ["O", 0.831, 0.1288, 0.993], ["Ta", 0.2281, 0.4305, 0.8777], ["Ta", 0.1156, 0.8126, 0.4857], ["O", 0.0937, 0.4918, 0.4626], ["O", 0.9717, 0.3112, 0.0386], ["Ta", 0.4961, 0.1643, 0.2146], ["O", 0.6405, 0.6305, 0.9501], ["O", 0.4739, 0.7641, 0.5342], ["O", 0.0975, 0.5138, 0.9692], ["O", 0.2648, 0.9013, 0.4662], ["O", 0.9693, 0.7232, 0.5108], ["O", 0.1537, 0.7116, 0.3208], ["Ta", 0.7572, 0.5071, 0.8679], ["O", 0.451, 0.8044, 0.8302], ["O", 0.0319, 0.2865, 0.5938], ["O", 0.8025, 0.8798, 0.0505], ["Ta", 0.2293, 0.0346, 0.3611], ["Ta", 0.9371, 0.055, 0.308], ["Ca", 0.0115, 0.6659, 0.8549], ["O", 0.7086, 0.012, 0.8198], ["O", 0.1063, 0.1272, 0.2807], ["O", 0.4098, 0.3681, 0.8129], ["O", 0.6149, 0.035, 0.1755], ["O", 0.2867, 0.3441, 0.6014]]}, "run_times": ["r²SCAN and HSE06 on the channel's crystal in our DFT code (4 atoms): 11 s on 16 vCPUs (Intel Xeon).", "melt, quench and vibrations of the glass with PET-MAD, 6 runs (96 atoms): 1,748 to 2,634 s each on 4 vCPUs (AMD EPYC).", "r²SCAN relaxation of the glass in our DFT code, 6 runs (96 atoms): 156 to 643 s each on 16 vCPUs (AMD EPYC, Intel Xeon).", "levels of the glass in our DFT code, once with HSE06 and twice with dielectric-dependent PBE0, 6 runs (96 atoms): 288 to 598 s each on 16 vCPUs (Intel Xeon).", "melt and quench of the insulator on the channel with PET-MAD, 10 runs (289 atoms): 1,158 to 1,967 s each on 16 vCPUs (AMD EPYC, Intel Xeon).", "r²SCAN relaxation of the stack in our DFT code, 10 runs (379 atoms): 460 to 1,231 s each on 16 vCPUs (AMD EPYC, Intel Xeon)."]}